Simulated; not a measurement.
{"formula": "Tl2TiO3", "space_group": "Pnma", "property": "elastic stiffness", "method": {"name": "r²SCAN, from the stresses under strains of about 1% with the atoms relaxed, at 0 K", "program": "dft", "known_error": "In our tests of r²SCAN on semiconductors and insulators without moments, the bulk modulus was typically 6% from the measured one (167 crystals), and the shear modulus 4%, mostly too high (57)."}, "notes": ["The constants are the independent ones, in Voigt's notation, with x along a and y in the plane of a and b.", "The first three moduli are a polycrystal's, as Hill's means of Reuss's and Voigt's bounds, and they give the sound speeds and the Debye temperature. The hydrostatic bulk modulus is a single crystal's, in the limit of zero pressure. The minimum conductivity is Cahill's estimate of what vibrations alone would carry in the same solid fully disordered, at high temperature, and isn't the crystal's.", "An elastically stable crystal can still have unstable vibrations.", "The values leave out spin–orbit coupling.", "The remaining notes are on the crystal's structure and ground state.", "The gap in r²SCAN is typically 20 to 30% too narrow, by our tests.", "With spin–orbit coupling a gap in r²SCAN is usually too narrow, so it needn't be nearer the real one than the gap without."], "structure": {"cell": {"a": 12.559, "b": 3.793, "c": 9.744}, "sites": [["Tl", "4c", 0.1019, 0.25, 0.1393], ["Tl", "4c", 0.1538, 0.25, 0.7628], ["Ti", "4c", 0.4037, 0.25, 0.9645], ["O", "4c", 0.0546, 0.25, 0.4617], ["O", "4c", 0.3036, 0.25, 0.0937], ["O", "4c", 0.3448, 0.25, 0.7938]], "relaxed_in": "r²SCAN", "starting_structure": "a calculated one from the Materials Project"}, "values": {"bulk_modulus_GPa": 25.7, "shear_modulus_GPa": 14.8, "young_modulus_GPa": 37.2, "poisson_ratio": 0.26, "elastically_stable": true, "elastic_constants_GPa": {"C11": 50.4, "C12": 15.0, "C13": 9.6, "C22": 52.2, "C23": 17.1, "C33": 46.6, "C44": 10.1, "C55": 12.4, "C66": 17.9}, "density_g_per_cm3": 7.22, "hydrostatic_bulk_modulus_GPa": 25.6, "bulk_modulus_bounds_GPa": [25.6, 25.8], "shear_modulus_bounds_GPa": [14.3, 15.2], "universal_anisotropy_index": 0.32, "bulk_over_shear_modulus": 1.74, "young_moduli_along_x_y_z_GPa": [45.6, 43.2, 40.5], "linear_compressibilities_along_x_y_z_per_TPa": [14.0, 10.3, 14.8], "longitudinal_sound_speed_km_per_s": 2.51, "transverse_sound_speed_km_per_s": 1.43, "mean_sound_speed_km_per_s": 1.59, "debye_temperature_K": 176, "minimum_lattice_thermal_conductivity_W_per_m_K": 0.41}, "ground_state": {"method": "r²SCAN", "program": "dft", "energy_above_hull_meV_per_atom": 0, "magnetic_order": "none"}, "run_times": {"this_property": ["r²SCAN relaxation in a fixed cell for the elastic constants, 5 runs (24 atoms, 48 k-points): from 41 s (5 steps) to 2.4 min (6 steps) on 4 vCPUs, summing to 7.5 min.", "r²SCAN relaxation in a fixed cell for the elastic constants (24 atoms, 48 k-points, 6 steps): 4 s on one H100 GPU.", "r²SCAN relaxation in a fixed cell for the elastic constants (24 atoms, 48 k-points, 6 steps): 20 s on 16 vCPUs (AMD EPYC).", "Together these used 35 vCPU-minutes and 4 s of an H100."]}}